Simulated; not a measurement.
{"material": "amorphous In₆₁Zn₂₄W₁₅ oxide", "nominal_atomic_percent": {"In": 23.42, "O": 61.61, "W": 5.76, "Zn": 9.21}, "how_its_cells_were_made": "The learned potential PET-MAD-S 1.6 cooled 6 melts of about 102 atoms (starting temperature 3100 to 3400 K) at 68 to 220 K/ps, with its pressure corrected to DFT's, to 45% of their starting temperature, and then to 300 K in a few ps. VASP, in r²SCAN+rVV10 without spin, then relaxed each glass's atoms and volume at 0 K. Springs kept the hot anions from pairing. So fast a quench leaves more disorder than a real glass has, and the composition may really crystallise or unmix.", "cell": "Number 1 of 6. One cell's values scatter about the glass's.", "atoms_in_the_cell": {"In": 24, "O": 63, "W": 6, "Zn": 9}, "structure": {"method": "A learned potential's quench, last relaxed in r²SCAN+rVV10 by our DFT code.", "cubic_cell_side_angstrom": 10.928, "positions_angstrom": {"In": [[3.67, 3.69, 0.01], [9.64, 9.74, 8.93], [8.27, 4.38, 8.95], [9.52, 6.83, 0.29], [7.56, 6.65, 3.4], [2.57, 0.27, 3.62], [1.79, 6.59, 0.69], [10.47, 8.94, 2.48], [2.78, 4.62, 6.44], [5.88, 4.25, 6.59], [3.18, 1.87, 8.39], [10.45, 1.55, 3.09], [0.81, 4.03, 9.37], [1.34, 0.76, 0.52], [8.16, 1.75, 6.66], [5.75, 9.35, 8.69], [6.35, 1.29, 3.85], [10.8, 5.93, 3.73], [4.78, 5.01, 3.28], [3.62, 6.76, 8.69], [9.08, 1.43, 10.3], [4.11, 10.3, 6.25], [2.0, 3.74, 3.44], [4.65, 0.43, 0.63]], "O": [[6.32, 8.4, 2.76], [7.83, 9.07, 7.9], [7.08, 2.83, 8.11], [9.8, 3.28, 9.81], [5.79, 8.9, 6.34], [4.48, 0.51, 4.5], [1.05, 4.75, 5.17], [1.7, 6.3, 2.79], [6.45, 10.73, 10.24], [4.22, 3.41, 7.52], [6.33, 5.72, 1.94], [3.02, 10.47, 10.3], [9.02, 0.71, 8.32], [5.26, 9.29, 0.8], [8.93, 5.31, 4.39], [0.02, 3.73, 2.83], [7.91, 8.06, 4.95], [3.71, 3.93, 4.67], [1.25, 1.83, 4.41], [6.37, 0.3, 1.94], [1.72, 6.44, 7.45], [3.52, 8.88, 7.92], [5.09, 0.31, 7.89], [2.38, 9.63, 5.12], [3.02, 1.18, 1.74], [4.18, 7.26, 3.85], [9.58, 9.97, 5.97], [8.84, 10.35, 10.9], [7.35, 2.49, 0.01], [9.5, 3.23, 6.15], [6.16, 5.66, 4.77], [7.98, 5.43, 10.72], [3.31, 4.29, 1.92], [2.66, 5.26, 9.92], [5.41, 7.47, 9.41], [7.45, 5.45, 7.41], [8.54, 9.81, 2.4], [5.61, 4.54, 10.75], [7.56, 8.1, 0.37], [0.31, 8.12, 4.25], [10.03, 7.06, 6.36], [4.55, 1.96, 10.14], [5.92, 3.07, 2.37], [0.53, 10.51, 9.81], [0.27, 8.09, 0.78], [2.31, 0.12, 7.67], [9.89, 7.67, 9.25], [7.17, 0.1, 5.59], [8.48, 4.04, 1.94], [0.16, 5.31, 0.14], [4.37, 5.98, 6.88], [2.04, 7.95, 9.72], [1.96, 2.46, 10.21], [6.79, 2.84, 5.27], [3.19, 9.33, 2.49], [3.95, 6.96, 1.04], [1.53, 3.2, 7.54], [10.45, 1.76, 0.96], [0.56, 8.95, 7.71], [9.37, 7.0, 2.4], [0.66, 10.75, 2.52], [10.35, 5.31, 8.28], [8.56, 1.63, 3.76]], "W": [[2.09, 9.66, 8.98], [7.35, 9.78, 1.04], [0.03, 6.98, 7.83], [4.55, 8.2, 2.18], [6.9, 3.9, 1.08], [7.86, 9.41, 6.07]], "Zn": [[6.26, 6.53, 10.82], [8.44, 3.49, 4.18], [0.43, 2.96, 5.94], [5.28, 7.18, 5.64], [8.92, 5.23, 6.26], [2.24, 7.88, 3.94], [0.53, 9.39, 5.74], [10.24, 3.79, 1.01], [6.16, 1.51, 9.11]]}}, "density": {"method": "The volume that VASP's r²SCAN+rVV10 gave after the learned potential's quench.", "known_error": "It was 4% from the measured density (root mean square) in 45 oxide glasses and dense films.", "g_per_cm3": 6.94}, "thermal_conductivity": {"method": "Calculated by the harmonic theory of Allen and Feldman, in r²SCAN+rVV10 without spin, by our plane-wave PAW DFT code. That relaxed the cell's atoms again at its volume, to 0.003 eV/Å, and found its force constants by perturbation theory, at 500 eV and Γ. They were interpolated to 4×4×4 wavevectors, with the long-ranged forces of the Born charges. A mode's diffusivity sums its couplings to the others by the heat flux, and we gave that sum's delta function a Gaussian's standard deviation of 0.96 meV, which is four spacings of the lower half of the modes. The modes have Bose–Einstein statistics, and the structure is frozen at every temperature. Anharmonicity, the long free paths of sound waves, any electrons' heat and a film's interfaces are left out.", "known_error": "It usually reads low, and it failed its check on films. For about 55 bulk oxide glasses at room temperature, it gave a median 0.8 of the measured value, and 0.65 to 1.1 for eight in ten. About a quarter of those were measured as diffusivities, which we multiplied by our own heat capacities. For 19 oxide and nitride films the median was 0.8 too, but that range was 0.5 to 1.6, and it predicted the changes between one laboratory's films no better than assuming none. In–Zn and In–Ga–Zn oxides read 0.45 to 0.75, and no oxide of Hf or Zr could be checked. Other temperatures are nearly unchecked, and the cold values can be much lower still, as Si₃N₄'s was at 100 K.", "at_300_k_w_per_m_k": 0.762, "along_x_y_and_z_at_300_k_w_per_m_k": [0.831, 0.738, 0.717], "by_temperature_w_per_m_k": {"100 K": 0.438, "150 K": 0.57, "200 K": 0.659, "250 K": 0.72, "300 K": 0.762, "400 K": 0.813, "500 K": 0.84, "600 K": 0.857}}, "dielectric_response": {"method": "Perturbation theory in r²SCAN+rVV10 by our DFT code, on a shifted 2×2×2 mesh, with the ions' part from the harmonic modes at Γ. One soft mode can dominate that part in a cell.", "known_error": "These weren't themselves checked against measurements. In 356 oxide cells both constants were a median 2% above those of a method in VASP, whose static constant erred by about 25% against measured oxides. That one was 1.6 to 1.8 times too high for five of nine films with much La or Zr, and only 0.4 to 0.6 of the four highest measured constants, those of Nb₂O₅, SrTa₂O₆, LaLuO₃ and a bismuth borate.", "electronic_dielectric_constant": 4.48, "static_dielectric_constant": 17.3, "mean_born_charges_e": {"In": 3.39, "O": -2.16, "W": 5.8, "Zn": 2.21}}, "notes_on_the_results": {"remarks": ["1 of the 6 melts showed Bragg peaks at first, and ended amorphous only when cooled again, faster."]}, "run_times": ["r²SCAN+rVV10 relaxation, perturbation theory with a field and Allen–Feldman sums in our DFT code (102 atoms): 710 s on 16 vCPUs (AMD EPYC)."]}